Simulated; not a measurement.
{"title": "HF breaking the Si–O back bond of (*O)₂SiF₂, on amorphous SiO₂ with 4.1 F per nm², at site 2", "sort": "cleavage of a back bond", "process": "chemical etching, by neutral molecules or atoms in a vacuum, with no ions, light or solvent", "equation": "(*O)₂SiF₂ + HF(g) → (*O)SiF₃ + *OH", "notation": "A star marks an atom that is bound to the rest of the solid, a dot a dangling bond, and (g) one molecule or atom in the gas.", "surface": "amorphous SiO₂ with 4.1 F per nm². The values are those of this slab's site 2 alone, and a glass's other sites can differ widely, even with the same formula.", "molecules": ["HF, hydrogen fluoride"], "series": [{"series": "A molecule breaks one of a surface atom's bonds (the proton's relay: none; the surface: amorphous SiO₂ with 4.1 F per nm²; the site: 2; the bond: to *O (a back bond); the atom's end groups: F₂; the atom's bonds to the solid: 2)", "what_changes": "the etchant", "here": "HF"}, {"series": "A molecule breaks one of a surface atom's bonds (the etchant: HF; the surface: amorphous SiO₂ with 4.1 F per nm²; the site: 2; the bond: to *O (a back bond); the atom's end groups: F₂; the atom's bonds to the solid: 2)", "what_changes": "the proton's relay", "here": "none"}, {"series": "A molecule breaks one of a surface atom's bonds (the etchant: HF; the proton's relay: none; the atom's end groups: F₂; the atom's bonds to the solid: 2; the kind of bond: one to the solid)", "what_changes": "the surface and its site", "here": "amorphous SiO₂ with 4.1 F per nm²; site 2; (*O)₂SiF₂; bond to *O (a back bond)"}, {"series": "A molecule breaks one of a surface atom's bonds (the etchant: HF; the proton's relay: none; the surface: amorphous SiO₂ with 4.1 F per nm²; the site: 2; the atom's end groups at first: F₂; the kind of bond: one to the solid; the earlier steps' gas: HF)", "what_changes": "the number of earlier steps on that atom", "here": "0, (*O)₂SiF₂, bond to *O (a back bond)"}], "method": {"slab": "The slab was cut from a glass that the learned potential PET-MAD-S 1.6 quenched from the melt, and that r²SCAN+rVV10 relaxed to zero stress. Its lower part is held, and the cut bonds there are capped with H or OH. That potential chose which silanols to condense, and annealed the top, and r²SCAN+rVV10 then chose among several forms. F took the place of every silanol's OH, and one Si bears two. For this record DFT relaxed all but the 34 held atoms of the slab's 95 (Si₂₉H₆O₅₄F₆), in a periodic cell of 12.05 by 12.04 Å at 91° (1.45 nm²) that is 25 Å high. The cell's sides and the held atoms' places were set beforehand, with our DFT code, another plane-wave PAW code.", "dft": "Plane-wave PAW DFT in VASP 6.6.1, with a cutoff of 500 eV, the Γ point alone, Gaussian smearing of 0.01 eV and a dipole correction. Each gas is one molecule in a box, at the same cutoff. The PAW datasets are VASP's F_GW_new, H_GW, O_GW_new and Si, whose projectors are applied in real space on slabs. Structures were converged on r²SCAN+rVV10's own forces, to 0.03 eV/Å unless a doubt says otherwise, by our optimiser, in which a learned potential only chooses the next point. Each energy is then a single point from a fresh start, with its total moment held at a whole number. Where a closed shell on a slab had orbitals that polarise easily, or a narrow gap, a start with opposed moments was tried too, and a triplet if that won, if the gap was narrow or, in r²SCAN+rVV10, if one atom had filled and empty levels close together. A molecule with a small gap was tried at other total moments. Other methods began from r²SCAN+rVV10's moments, and on a slab kept an open shell's total. The lowest state is given, and that search can miss a lower one. The values in HSE06-D3(BJ), rev-vdW-DF2 and RPBE are such single points on r²SCAN+rVV10's structures, and not those methods' own minima or saddles. RPBE has no dispersion term, so can put a state that dispersion binds, as it does a large adsorbed molecule, far too high. Short launches in RPBE start each run, seed its spins, and print the charges of r²SCAN+rVV10's orbitals, which they then hold still. Their energies and forces, of which VASP can warn, aren't used. HSE06's exact exchange is on VASP's coarser grid (PRECFOCK = Fast), which by an estimate puts about 1% of such cases off by 0.02 to 0.05 eV, or over 10% of a small value.", "search": "Paths were searched with the potential PET-MAD (PET-MAD-S 1.6, learned from r²SCAN without spin), with D3(BJ) added. From 2 choices of reacting atoms it relaxed 110 poses with the bonds half made, tried to climb from 16 of them to saddles, and drove the bonds from 10 other starts, and found 26 paths, repeats included. 4 of the lowest paths were then tried in DFT. The record gives one that runs downhill from the gas if there is one, and otherwise the lowest, preferring those without side reactions. Each saddle has a negative curvature in DFT, and was followed down on both sides. A lower path, or another reaction altogether, may exist. Any barrier between the gas and the path's start wasn't searched for in DFT. Beside those counts, a second search from 30 new starts, with another learned potential, offered DFT two further paths. The path that is given came from it. The lowest product was also sought by a second search, from new starts.", "clusters": "A value “on a cluster” is the slab's in HSE06-D3(BJ), plus the named method's less HSE06-D3(BJ)'s on H5F3O2Si2, which is cut from each structure around the reacting atoms, with H on its 4 cut bonds. A gas is its own cluster. Those runs are PySCF's, all-electron and scalar-relativistic (X2C), with density fitting and no counterpoise correction. The functionals are in x2c-TZVPPall with added diffuse functions, and the VV10 and rVV10 terms are evaluated on densities that were converged without them. CCSD(T) is on restricted Hartree–Fock orbitals in x2c-TZVPPall, with a frozen core, and without the empty natural orbitals that MP2 and HSE06 hardly fill. MP2 adds those orbitals and the step to x2c-QZVPPall with diffuse functions, without extrapolating. Whatever the cluster leaves out, such as most of a molecule's binding by dispersion, stays the hybrid's. As a test of the cut, the change from r²SCAN+rVV10 to HSE06-D3(BJ) in the barrier differs by 0.08 eV between cluster and slab, or 8% of that value. In six steps of deposition, ωB97M-V's values on a cluster lay a mean 0.07 eV (6%) from its values on the whole slab in our DFT code, mostly binding more, and 0.19 eV (25%) for one adsorption.", "zero_point_terms": "They are harmonic, from the vibrations of 8 atoms at and around the reacting bonds, with all the others held. DFT's are from central differences of 0.03 Å, which soften the turning of an X–H, so that a free H₂'s or HF's reads up to about 200i cm⁻¹. "}, "known_errors": ["Where 17 saddles from the same search were set against experiments, mostly for small molecules on silicon and metals, r²SCAN+rVV10's energy from the gas was off by 0.38 eV on average (70% of their mean size), and too low in 16. Against seven measured activation energies of eliminations from silanes, halodisilanes and germanes in the gas, r²SCAN+rVV10 with zero-point terms was off by 0.18 eV on average (8%), and missed our mark on the changes between like reactions (0.28 eV off, or about 100% of their mean size). On those molecules ωB97M-V (7%) and CCSD(T) (5%) met our marks. The highest step of one atom's removal didn't predict the measured activation energies of eight whole etches of Si and SiO₂, and missed our mark. Three of those, all by halogens or their atoms, had a stage for which no path to a stable product was found, and the other five were off by 0.8 eV on average (about 80%). These checks, and any counts of repeated searches, are from calculations in our DFT code, another code. The quickest 26 of 28 steps that were searched afresh in both codes had the same sort of outcome, though in one a search found only a part of the path. Their r²SCAN+rVV10 barriers and other energies differed by a mean 0.018 eV (under 2%), and by at most 0.05 eV but for two reaction energies (0.13 and 0.28 eV), whose searches probably found different products. The other 2 weren't compared.", "In a random 44 steps with a whole barrier, a harder search from another seed moved that by a mean 0.04 eV (3%), and lowered no highest saddle by over 0.05 eV, but in two it found only a barrier 0.3 or 0.5 eV (5 or 48%) higher. Of eight with a partial or stray path, it lowered one by 1.05 eV (75% of those barriers' mean). Of 11 with no barrier, it gave a saddle in one. ", "Energies are electronic ones, extrapolated to no smearing, with no zero-point, thermal or entropy terms and no spin–orbit coupling. They hold for this slab and coverage, and the slab's size wasn't varied for this case."], "reacting_bonds": {"mechanism_searched": "The reacting Si atom gains F, and the O atom from which it parts gains H.", "site_and_mechanism": "directly", "bonds_to_form": ["Si72–F96", "O70–H97"], "bonds_to_break": ["F96–H97", "Si72–O70"]}, "outcome": "One saddle was found on the path.", "values": [{"quantity": "barrier", "definition": "The energy of the saddle less that of the adsorbed complex. The path itself starts 0.16 eV above the latter, and no barrier between those two was calculated.", "eV": {"r²SCAN+rVV10": 1.04, "CCSD(T) on a cluster": 1.18, "HSE06-D3(BJ)": 1.05, "rev-vdW-DF2": 0.93, "RPBE": 0.87, "ωB97M-V on a cluster": 1.07}, "agreement": "The slab's 3 methods with dispersion span 0.12 eV, or 12% of r²SCAN+rVV10's value.", "zero_point_term_to_add_eV": {"r²SCAN+rVV10": -0.06}}, {"quantity": "saddle's energy from the gas", "definition": "The energy of the saddle less that of the reactants apart. It's negative where the saddle lies below the gas's level.", "eV": {"r²SCAN+rVV10": 0.68, "CCSD(T) on a cluster": 0.97, "HSE06-D3(BJ)": 0.84, "rev-vdW-DF2": 0.7, "RPBE": 1.08, "ωB97M-V on a cluster": 0.85}, "agreement": "The slab's 3 methods with dispersion agree on the sign, and span 0.16 eV, or 24% of r²SCAN+rVV10's value. RPBE, without dispersion, has the same sign as r²SCAN+rVV10.", "zero_point_term_to_add_eV": {"r²SCAN+rVV10": 0.01}}, {"quantity": "reverse barrier", "definition": "The energy of the saddle less that of the path's end.", "eV": {"r²SCAN+rVV10": 1.07, "CCSD(T) on a cluster": 1.28, "HSE06-D3(BJ)": 1.15, "rev-vdW-DF2": 1.0, "RPBE": 1.19, "ωB97M-V on a cluster": 1.19}, "agreement": "The slab's 3 methods with dispersion span 0.15 eV, or 14% of r²SCAN+rVV10's value.", "zero_point_term_to_add_eV": {"r²SCAN+rVV10": -0.08}}, {"quantity": "largest rise", "definition": "Each method's own largest rise from one state to a later one, between the reactants and the products, among the states that it calculated. In r²SCAN+rVV10 it's from the adsorbed complex to the saddle.", "eV": {"r²SCAN+rVV10": 1.04, "CCSD(T) on a cluster": 1.18, "HSE06-D3(BJ)": 1.05, "rev-vdW-DF2": 0.93, "RPBE": 1.08, "ωB97M-V on a cluster": 1.07}, "agreement": "The slab's 3 methods with dispersion span 0.12 eV, or 12% of r²SCAN+rVV10's value.", "zero_point_term_to_add_eV": {"r²SCAN+rVV10": -0.06}}, {"quantity": "adsorption energy"}, {"quantity": "reaction energy", "definition": "The energy of the path's end less that of the reactants apart. It's negative where the step releases energy. The product is the minimum in which this path ends, and may not be the lowest.", "eV": {"r²SCAN+rVV10": -0.39, "CCSD(T) on a cluster": -0.31, "HSE06-D3(BJ)": -0.31, "rev-vdW-DF2": -0.31, "RPBE": -0.11, "ωB97M-V on a cluster": -0.34}, "agreement": "The slab's 3 methods with dispersion agree on the sign, and span 0.08 eV, or 21% of r²SCAN+rVV10's value. RPBE, without dispersion, has the same sign as r²SCAN+rVV10.", "zero_point_term_to_add_eV": {"r²SCAN+rVV10": 0.09}}], "notes": ["A separate search over sites and conformers found no product of this equation alone that lies more than 0.05 eV below this path's."], "states": {"about": "All of these are r²SCAN+rVV10's, unless a key names another method. An atom's number is its place in the cell, and a bonded neighbour is any atom within about 1.3 times the sum of the covalent radii, which at a saddle can be a mere contact. Energies count from the surface before the step, with any arriving gas far away. An imaginary wavenumber is from DFT's curvature along a direction that the optimiser's model gave, so its size is roughly a lower limit. Stiff vibrations are the harmonic ones above 1300 cm⁻¹, of the atoms around the reacting bonds alone. A slab's gap and edges are those of the whole thin slab at its k-points, surface states and underside included, so they aren't the material's own. Where a molecule has no bound empty level, its LUMO is a state of its box. The dipole is the whole cell's, and is positive where its positive end is on top. Bader's charges are from VASP's smooth valence density, in basins that critic2 found, and in tests lay up to 0.23 e from those of our DFT code (about 6% of Si's, and 10% of H's). ", "in_order": [{"state": "the surface before the step", "is": "a minimum", "lengths_Å": {"Si72–O70": 1.61}, "bonded_neighbours_Å": {"O70": "Si79 1.61, Si72 1.61", "Si72": "F92 1.56, F93 1.58, O60 1.60, O70 1.61"}, "bader_charges_e": {"O70": -1.61, "Si72": 3.27}, "gap_eV": {"r²SCAN+rVV10": 6.49, "HSE06-D3(BJ)": 7.63}, "band_edges_from_the_vacuum_eV": {"r²SCAN+rVV10": {"highest_filled": -8.84, "lowest_empty": -2.35}, "HSE06-D3(BJ)": {"highest_filled": -9.82, "lowest_empty": -2.19}}, "dipole_e_Å": -0.9, "angles_deg": {"Si72–O70–Si79": 128}}, {"state": "the arriving gas", "is": "a molecule of HF", "lengths_Å": {"F96–H97": 0.92}, "stiff_vibrations_per_cm": [4055], "bonded_neighbours_Å": {"F96": "H97 0.92", "H97": "F96 0.92"}, "bader_charges_e": {"F96": -0.77, "H97": 0.77}, "homo_lumo_gap_eV": {"r²SCAN+rVV10": 9.72, "HSE06-D3(BJ)": 10.73}}, {"state": "the adsorbed complex", "is": "a minimum off the path, the lowest that was found with the gas whole, which may lie at another site", "lengths_Å": {"F96–H97": 0.93, "H97–F90": 1.68, "F96–F90": 2.6}, "stiff_vibrations_per_cm": [3798], "bonded_neighbours_Å": {"F90": "Si69 1.59", "F96": "H97 0.93", "H97": "F96 0.93"}, "bader_charges_e": {"F90": -0.85, "F96": -0.85, "H97": 0.84, "sum over the atoms from the gas": -0.02}, "gap_eV": {"r²SCAN+rVV10": 6.49, "HSE06-D3(BJ)": 7.65}, "dipole_e_Å": -0.87}, {"state": "the path's start", "is": "a minimum", "energy_eV": -0.19, "lengths_Å": {"Si72–F96": 3.49, "O70–H97": 1.66, "F96–H97": 0.94, "Si72–O70": 1.63}}, {"state": "the saddle", "is": "a saddle", "energy_eV": 0.68, "lengths_Å": {"Si72–F96": 1.88, "O70–H97": 1.13, "F96–H97": 1.25, "Si72–O70": 1.77}, "angles_deg": {"H97–F96–Si72": 77, "O70–Si72–F96": 71, "F96–H97–O70": 128, "Si72–O70–H97": 84}, "imaginary_wavenumber_per_cm": 701, "stiff_vibrations_per_cm": [2070], "bonded_neighbours_Å": {"O70": "H97 1.13, Si79 1.65, Si72 1.77", "Si72": "F92 1.57, F93 1.62, F96 1.88, O60 1.62, O70 1.77", "F96": "H97 1.25, Si72 1.88", "H97": "O70 1.13, F96 1.25"}, "bader_charges_e": {"O70": -1.56, "Si72": 3.28, "F96": -0.79, "H97": 0.7, "sum over the atoms from the gas": -0.09}, "gap_eV": {"r²SCAN+rVV10": 6.46, "HSE06-D3(BJ)": 7.6}, "dipole_e_Å": -0.81}, {"state": "the path's end", "is": "a minimum", "energy_eV": -0.39, "lengths_Å": {"Si72–F96": 1.57, "O70–H97": 0.96, "F96–H97": 2.39, "Si72–O70": 2.87}, "stiff_vibrations_per_cm": [3818], "bonded_neighbours_Å": {"O70": "H97 0.96, Si79 1.61", "Si72": "F93 1.56, F92 1.57, F96 1.57, O60 1.61", "F96": "Si72 1.57", "H97": "O70 0.96"}, "bader_charges_e": {"O70": -1.48, "Si72": 3.28, "F96": -0.84, "H97": 0.7, "sum over the atoms from the gas": -0.14}, "gap_eV": {"r²SCAN+rVV10": 6.49, "HSE06-D3(BJ)": 7.63}, "dipole_e_Å": -0.8}]}, "structures": {"about": "Positions in Å of the reacting groups and the atoms that hold them, with the vacuum along +z. The minima and saddles are r²SCAN+rVV10's. The slab is periodic in its plane, so two bonded atoms may be printed a cell apart.", "the path's start": "O60 8.04 5.94 13.04; O70 9.76 6.59 15.01; Si72 8.56 5.60 14.51; Si79 11.37 6.40 14.91; F92 7.39 5.71 15.54; F93 9.21 4.17 14.55; F96 9.24 9.02 14.35; H97 9.42 8.20 14.76", "the saddle": "O60 7.99 5.90 13.01; O70 9.83 6.70 15.14; Si72 8.38 5.85 14.58; Si79 11.44 6.41 14.98; F92 7.26 5.52 15.62; F93 9.19 4.45 14.60; F96 7.97 7.67 14.77; H97 9.17 7.61 15.09", "the path's end": "O60 7.79 5.91 13.04; O70 9.71 7.38 14.61; Si72 7.32 5.77 14.57; Si79 11.16 6.70 14.82; F92 5.93 5.06 14.66; F93 8.40 4.95 15.35; F96 7.12 7.16 15.29; H97 9.37 7.98 15.28"}, "notes_on_the_results": {"doubts": ["This is one patch of 1.5 nm² of one glass, whose sites differ from each other and from other patches'. It has strained small rings, and hollows about 5 Å deep. Its highest filled level lies at its back."]}, "run_times": ["search for the lowest product with the learned potential PET-MAD and D3(BJ) (97 atoms): 598 s on 16 vCPUs (AMD EPYC).", "search for the step's paths with the learned potential PET-MAD and D3(BJ) (97 atoms): 1,210 s on 16 vCPUs (AMD EPYC).", "starts for a second search with the learned potential PET-MAD and D3(BJ) (97 atoms): 435 s on 8 vCPUs (AMD EPYC).", "searches for saddles and their ends with a learned potential, and not DFT (97 atoms): 37 s on one shared H100.", "single points on a second search's paths with the learned potential PET-MAD and D3(BJ) (97 atoms): 84 s on 4 vCPUs (AMD EPYC).", "first guesses at the step's saddles with the learned potential PET-MAD and D3(BJ) (97 atoms): 327 s on 16 vCPUs (AMD EPYC).", "relaxations with a learned potential, and not DFT (97 atoms): 46 s on one shared H100.", "checks of the proposed structures with the learned potential PET-MAD and D3(BJ) (97 atoms): 14 s on 8 vCPUs (Intel Xeon).", "single points of a molecule or a capped cluster in HSE06-D3(BJ), ωB97M-V, r²SCAN+rVV10, in a triple-zeta basis, in PySCF, 5 runs (2 to 12 atoms): 10 to 93 s each on 8 vCPUs (AMD EPYC).", "CCSD(T) of a molecule or a capped cluster in a triple-zeta basis, with MP2 in a quadruple-zeta one, in PySCF, 2 runs (2 to 10 atoms): 10 to 128 s each on 8 vCPUs (AMD EPYC).", "CCSD(T) of a molecule or a capped cluster in a triple-zeta basis, with MP2 in a quadruple-zeta one, in PySCF, 3 runs (12 atoms): 161 to 276 s each on 16 vCPUs (AMD EPYC, Intel Xeon)."]}